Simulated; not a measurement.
{"formula": "HfCu2Zn2", "space_group": "Pmmn", "property": "Bader charges", "method": {"name": "r²SCAN, with Bader's analysis of the density", "program": "our DFT code", "known_error": "In our tests on over 100 crystals, our DFT code's and VASP's mean charges of an element differed by 0.01 e in the median, and by about 0.3 e at most, in perchlorates, where our DFT code's match a calculation with all the electrons."}, "notes": ["Sites are numbered by element in the order of the structure's list, and are given only where an element's atoms differ by 0.05 e or more.", "A Bader charge is not an oxidation state: in a salt it's usually smaller, and in an alloy it also counts how the atoms share the space.", "Our own script averages the atoms' charges, and gives any maximum of the density on a bond between two like atoms of a non-metal or metalloid to those atoms.", "Electrons between the atoms, as in an electride, count as an atom's unless the density has a maximum there.", "The values leave out spin–orbit coupling."], "values": {"mean_charges_e": {"Hf": 1.39, "Cu": -0.49, "Zn": -0.21}, "charges_of_unlike_sites_e": {"Cu1": -0.7, "Cu2": -0.28, "Zn1": -0.35, "Zn2": -0.07}, "mean_basin_volumes_Å3": {"Hf": 14.9, "Cu": 14.6, "Zn": 14.4}}, "structure": {"origin_choice": 2, "cell": {"a": 2.988, "b": 4.21, "c": 11.585}, "sites": [["Hf", "2a", 0.25, 0.25, 0.2493], ["Cu", "2a", 0.25, 0.25, 0.6487], ["Cu", "2b", 0.25, 0.75, 0.9682], ["Zn", "2a", 0.25, 0.25, 0.8589], ["Zn", "2b", 0.25, 0.75, 0.53]], "relaxed_in": "r²SCAN", "starting_structure": "a calculated one from the Alexandria database"}, "ground_state": {"method": "r²SCAN", "program": "our DFT code", "energy_above_hull_meV_per_atom": 77, "magnetic_order": "none"}, "run_times": {"this_property": ["Our DFT code, r²SCAN single point with Bader charges (10 atoms, 576 k-points): 40 s on 4 vCPUs (AMD EPYC)."]}}